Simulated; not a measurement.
{"material": "AlN with Mg on 16.7% of the cation sites and Si on 16.7% of the cation sites, as a (0001) film at -1% biaxial strain", "wanted": "its permittivity, stiffness and piezoelectric constants", "series": ["AlN with 8 Mg on cation sites and 8 X on cation sites, in a cell of 48 formula units, as a film at -1% strain: the element X changes", "AlN with n Mg on cation sites and n Si on cation sites, in a cell of 48 formula units, as a film at -1% strain: the number n changes", "AlN with 8 Mg on cation sites and 8 Si on cation sites, in a cell of 48 formula units, as a film: the strain changes", "AlN with 8 X on cation sites and 8 Si on cation sites, in a cell of 48 formula units, as a film at -1% strain: the element X changes"], "method": "Plane-wave PAW DFT in our DFT code, at 0 K, in a neutral periodic cell of 48 formula units, Al32Mg8Si8N48, with a smooth cutoff centred at 570 eV (510 in HSE06). Structures were searched with the learned potential PET-MAD, and relaxed on the forces of r²SCAN+rVV10. The cations are in one fixed quasi-random arrangement. The film is a bulk cell with no surfaces, whose plane is held at this strain from the same composition's stress-free wurtzite phase (positive is tensile). Its height is free. Values in r²SCAN, PBEsol and LDA are each relaxed again in that functional, on its own lattice. Gaps are between the last filled and the first empty level on four k-points that include Γ, after a search for lower electronic states, and HSE06's are on the r²SCAN+rVV10 structures. Optical permittivities and Born charges are by perturbation theory, on k-points that our DFT code refines. The ions' harmonic response, the stiffness and the Berry phases are by finite differences on the k-point (¼, ¼, ¼).", "definitions": "Permittivities are relative and at fixed strain, stiffnesses are at fixed field, and piezoelectric constants are the proper ones. All are those of one domain, with no part from moving walls, hopping defects or a change of phase. Axis 3 is c, from a cation to the anion that it bonds along c, and the tensors are averaged about it. d33f = e33/C33 and e31f = e31 − e33·C13/C33 are a clamped film's, kt² = e33²/(e33² + ε₀·ε33·C33), and the sound speed is the longitudinal one at open circuit. Stiffnesses are the slopes of the stress in the strained state, and C13 is that of σ3. The effective polar frequency is that at which one vibration with all the Born charges' strength would give the ions' part of the permittivity. The shifts are means along axis 3, for a field or a strain along it, and linearity is tested only there. Coordinations are Hoppe's effective ones.", "known_errors": ["Mean errors of r²SCAN+rVV10 against measurements at room temperature, with marks that were set beforehand: undoped wurtzites' stiffness, 5% on 15 values (mark 10%); undoped wurtzites' piezoelectric constants, 17% on 6 values (mark 20%); undoped wurtzites' static permittivity, 8% on 5 values (mark 15%); AlScN's stiffness, 5% on 14 values (mark 10%) and 8% on 6 changes with doping (mark 50%); AlScN's piezoelectric constants e, 10% on 11 values (mark 20%) and 22% on 2 changes with doping (mark 50%); AlScN's piezoelectric constants d, 13% on 7 values (mark 30%); d33 in wurtzite alloys other than AlScN, 57% on 4 values (mark 30%), which misses; their gain in d33, 37% on 6 changes with doping (mark 50%); AlN alloys' coupling, 36% on 7 values (mark 30%) and 65% on 2 changes with doping (mark 50%), which misses; AlN alloys' sound speed, 6% on 5 values (mark 7%) and 20% on 3 changes with doping (mark 50%); AlN alloys' static permittivity, 19% on 8 values (mark 20%); wurtzites' optical permittivity, 12% on 11 values (mark 10%) and 37% on 5 changes with doping (mark 50%), which misses.", "For AlN and its alloys alone, the sizes were off by these amounts: static permittivity −35 to +15% (9 values); constants e −13 to +24% (14 values); constants d −22 to +28% (9 values); coupling −4 to +94% (7 values); stiffness −16 to +14% (19 values); optical permittivity −6 to −3% (3 values).", "Most alloys' measured values are films' or resonators', and laboratories differ by up to about half, so that error may not all be the method's. Strained films, GaN's piezoelectric constants and hosts other than AlN, GaN and ZnO weren't checked against measurements.", "Against denser k-meshes, in three alloys, the semilocal permittivities, stiffnesses and e33 moved by 0.2% at most, and the shears' e by under 2%.", "In 8 polar cells VASP, along our DFT code's patterns of shifts, differed on average by 12.6% in the ions' part of ε33, 1.2% in e33 and 0.3% in C33.", "In 12 nitride alloys, the standard deviation between two or three quasi-random arrangements was 0 to 8% in e33, 1 to 12% in d33f and 0 to 5% in ε33."], "phases": {"wurtzite": {"static_permittivity_33": {"r²SCAN+rVV10": 9.21, "r²SCAN": 9.25, "PBEsol": 9.87, "LDA": 9.6}, "static_permittivity_11": {"r²SCAN+rVV10": 7.91, "r²SCAN": 7.93, "PBEsol": 8.45, "LDA": 8.24}, "optical_permittivity_33": {"r²SCAN+rVV10": 4.42, "r²SCAN": 4.41, "PBEsol": 4.83, "LDA": 4.73}, "optical_permittivity_11": {"r²SCAN+rVV10": 4.21, "r²SCAN": 4.2, "PBEsol": 4.58, "LDA": 4.49}, "e33_C_per_m2": {"r²SCAN+rVV10": 1.26, "r²SCAN": 1.21, "PBEsol": 1.32, "LDA": 1.39}, "e31_C_per_m2": {"r²SCAN+rVV10": -0.64, "r²SCAN": -0.62, "PBEsol": -0.67, "LDA": -0.7}, "e15_C_per_m2": {"r²SCAN+rVV10": -0.38, "r²SCAN": -0.37, "PBEsol": -0.41, "LDA": -0.43}, "d33f_pm_per_V": {"r²SCAN+rVV10": 3.37, "r²SCAN": 3.25, "PBEsol": 3.82, "LDA": 3.83}, "e31f_C_per_m2": {"r²SCAN+rVV10": -1.0, "r²SCAN": -0.96, "PBEsol": -1.07, "LDA": -1.13}, "thickness_coupling_kt2_percent": {"r²SCAN+rVV10": 5.0, "r²SCAN": 4.6, "PBEsol": 5.5, "LDA": 5.9}, "C33_GPa": {"r²SCAN+rVV10": 375, "r²SCAN": 373, "PBEsol": 347, "LDA": 364}, "C11_GPa": {"r²SCAN+rVV10": 394, "r²SCAN": 392, "PBEsol": 364, "LDA": 383}, "C12_GPa": {"r²SCAN+rVV10": 148, "r²SCAN": 145, "PBEsol": 142, "LDA": 151}, "C13_GPa": {"r²SCAN+rVV10": 107, "r²SCAN": 104, "PBEsol": 105, "LDA": 112}, "C44_GPa": {"r²SCAN+rVV10": 110, "r²SCAN": 110, "PBEsol": 99, "LDA": 103}, "sound_speed_along_c_km_per_s": {"r²SCAN+rVV10": 10.97, "r²SCAN": 10.95, "PBEsol": 10.63, "LDA": 10.79}, "gap_eV": {"r²SCAN+rVV10": 3.55, "r²SCAN": 3.56, "PBEsol": 2.88, "LDA": 3.12, "HSE06": 4.36}, "lattice_constants_A": {"r²SCAN+rVV10": [3.085, 5.012], "r²SCAN": [3.089, 5.019], "PBEsol": [3.095, 5.025], "LDA": [3.069, 4.985]}, "what_explains_them_in_r²SCAN+rVV10": {"c_over_a": 1.625, "mean_u": 0.3791, "least_and_most_buckling_of_a_column_A": [0.45, 0.72], "volume_per_cation_site_A3": 20.66, "density_g_per_cm3": 3.274, "by_element": {"Al": {"coordination": 3.9, "bond_A": 1.875, "bader_charge_e": 2.5, "born_charge_11_33_e": [2.55, 2.69], "shift_against_N_pm_per_MV_per_cm": 0.21, "shift_against_N_pm_per_percent_of_strain": 0.81}, "Mg": {"coordination": 3.9, "bond_A": 2.016, "bader_charge_e": 1.69, "born_charge_11_33_e": [1.82, 1.96], "shift_against_N_pm_per_MV_per_cm": 0.23, "shift_against_N_pm_per_percent_of_strain": 1.32}, "Si": {"coordination": 3.9, "bond_A": 1.763, "bader_charge_e": 3.15, "born_charge_11_33_e": [3.09, 3.17], "shift_against_N_pm_per_MV_per_cm": 0.17, "shift_against_N_pm_per_percent_of_strain": 0.56}, "N": {"coordination": 3.7, "bond_A": 1.862, "bader_charge_e": -2.47, "born_charge_11_33_e": [-2.52, -2.65]}}, "mean_stress_in_the_plane_GPa": -4.6, "effective_polar_frequency_11_33_per_cm": [671, 619], "ions'_part_of_the_permittivity_33": {"linear": 4.79, "between fields of ±1 MV/cm": 4.79}, "with_the_ions_clamped": {"e33_C_per_m2": -0.46, "C33_GPa": 487}, "ions'_part_of_e33_C_per_m2": {"linear": 1.72, "between strains of ±0.5%": 1.72}}}}, "changes": {"from": "AlN with Mg on 16.7% of the cation sites and Si on 16.7% of the cation sites, as a (0001) film at 0% biaxial strain", "the wurtzite phase's static permittivity along c": {"r²SCAN+rVV10": -0.16, "r²SCAN": -0.16, "PBEsol": -0.19, "LDA": -0.18, "methods_agree_on_the_sign": "yes"}, "the wurtzite phase's e33, in C/m²": {"r²SCAN+rVV10": -0.19, "r²SCAN": -0.18, "PBEsol": -0.19, "LDA": -0.2, "methods_agree_on_the_sign": "yes"}, "the wurtzite phase's d33 with its plane clamped, in pm/V": {"r²SCAN+rVV10": -0.79, "r²SCAN": -0.76, "PBEsol": -0.9, "LDA": -0.88, "methods_agree_on_the_sign": "yes"}, "the wurtzite phase's thickness coupling kt², in %": {"r²SCAN+rVV10": -1.8, "r²SCAN": -1.7, "PBEsol": -1.9, "LDA": -2.0, "methods_agree_on_the_sign": "yes"}, "the wurtzite phase's C33, in GPa": {"r²SCAN+rVV10": 27, "r²SCAN": 26, "PBEsol": 26, "LDA": 28, "methods_agree_on_the_sign": "yes"}}, "r²SCAN+rVV10_structure_of_the_wurtzite_phase": {"cell_A": [[9.255, 0.0, 0.0], [0.0, 10.687, 0.0], [0.0, 0.0, 10.025]], "fractional_positions": {"Al": "0.9978 0.9954 0.9989; 0.1694 0.2480 0.0022; 0.0027 0.1640 0.2497; 0.0007 0.9983 0.5013; 0.1692 0.2507 0.5029; 0.0015 0.1660 0.7491; 0.1653 0.4163 0.7447; 0.9944 0.6668 0.2497; 0.1678 0.9171 0.2492; 0.0028 0.5003 0.5044; 0.9992 0.6667 0.7478; 0.1646 0.9132 0.7486; 0.3312 0.1635 0.2480; 0.4975 0.4185 0.2507; 0.4976 0.2500 0.5017; 0.3318 0.5014 0.0047; 0.5004 0.7465 0.9956; 0.5034 0.9208 0.2531; 0.5044 0.7537 0.5006; 0.5024 0.9131 0.7517; 0.8368 0.2514 0.9973; 0.6658 0.1679 0.2505; 0.6655 0.0024 0.5014; 0.8349 0.2471 0.5011; 0.6639 0.1701 0.7478; 0.8352 0.4168 0.7470; 0.6677 0.4987 0.9997; 0.8287 0.9192 0.2548; 0.6660 0.4998 0.5018; 0.8327 0.7537 0.5034; 0.6684 0.6661 0.7494; 0.8339 0.9205 0.7509", "Mg": "0.1657 0.4133 0.2495; 0.3356 0.9975 0.9919; 0.3345 0.9995 0.5024; 0.3369 0.1655 0.7492; 0.5019 0.4172 0.7490; 0.3351 0.6724 0.7466; 0.6652 0.0039 0.9959; 0.8275 0.7532 0.9955", "Si": "0.0013 0.4994 0.9994; 0.1695 0.7441 0.9993; 0.1582 0.7503 0.4994; 0.4992 0.2557 0.0028; 0.3349 0.6638 0.2497; 0.3274 0.4967 0.5045; 0.8344 0.4176 0.2494; 0.6687 0.6659 0.2560", "N": "0.9980 0.9954 0.1904; 0.1644 0.2399 0.1857; 0.0015 0.1660 0.4377; 0.1716 0.4237 0.4491; 0.0023 0.0012 0.6874; 0.1560 0.2552 0.6880; 0.0028 0.1658 0.9406; 0.1582 0.4216 0.9469; 0.9806 0.5021 0.1787; 0.1743 0.7405 0.1847; 0.0054 0.6667 0.4385; 0.1550 0.8978 0.4346; 0.9987 0.5018 0.6903; 0.1533 0.7508 0.6705; 0.0180 0.6546 0.9452; 0.1537 0.8932 0.9416; 0.3341 0.9948 0.2004; 0.5021 0.2548 0.1843; 0.3329 0.1792 0.4327; 0.4893 0.4282 0.4397; 0.3314 0.9852 0.7033; 0.5106 0.2482 0.6790; 0.3448 0.1850 0.9530; 0.4983 0.4146 0.9599; 0.3411 0.5136 0.1929; 0.5018 0.7367 0.2002; 0.3212 0.6635 0.4330; 0.5121 0.9104 0.4355; 0.3236 0.4993 0.6736; 0.5145 0.7503 0.6800; 0.3239 0.6670 0.9528; 0.5042 0.9012 0.9352; 0.6682 0.0040 0.1992; 0.8335 0.2633 0.1909; 0.6678 0.1725 0.4362; 0.8374 0.4187 0.4259; 0.6687 0.0032 0.6897; 0.8357 0.2515 0.6896; 0.6592 0.1912 0.9411; 0.8454 0.4236 0.9420; 0.6758 0.5038 0.1991; 0.8209 0.7458 0.2046; 0.6682 0.6633 0.4302; 0.8340 0.9175 0.4431; 0.6817 0.5049 0.6826; 0.8356 0.7506 0.6912; 0.6552 0.6547 0.9363; 0.8417 0.9236 0.9311"}}, "run_times": ["one phase's search with PET-MAD, and its r²SCAN+rVV10 relaxations in our DFT code, 2 runs (96 atoms): 197 to 294 s each on 4 vCPUs (AMD EPYC).", "one phase's r²SCAN+rVV10 relaxations in our DFT code as a clamped film, with starts and steps from PET-MAD (96 atoms): 136 s on 8 vCPUs (AMD EPYC).", "r²SCAN+rVV10 relaxations and responses to fields and strains, for 1 phase, in our DFT code (96 atoms): 817 s on 16 vCPUs (AMD EPYC).", "the phases relaxed again in r²SCAN, in our DFT code, with steps from PET-MAD (96 atoms): 53 s on 8 vCPUs (AMD EPYC).", "r²SCAN relaxations and responses to fields and strains, for 1 phase, in our DFT code (96 atoms): 394 s on 16 vCPUs (AMD EPYC).", "the phases relaxed again in PBEsol, in our DFT code, with steps from PET-MAD (96 atoms): 46 s on 8 vCPUs (AMD EPYC).", "PBEsol relaxations and responses to fields and strains, for 1 phase, in our DFT code (96 atoms): 504 s on 16 vCPUs (AMD EPYC).", "the phases relaxed again in LDA, in our DFT code, with steps from PET-MAD (96 atoms): 44 s on 8 vCPUs (AMD EPYC).", "LDA relaxations and responses to fields and strains, for 1 phase, in our DFT code (96 atoms): 432 s on 16 vCPUs (AMD EPYC).", "HSE06 single points in our DFT code, with a search for lower electronic states (96 atoms): 11 s on one H100."]}